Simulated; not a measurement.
{"material": "amorphous Mg₀.₇La₀.₃O₁.₁₅ on 4H-SiC", "family": "amorphous insulators on GaN and silicon carbide", "design": {"channel": "4H-SiC", "host": "Mg", "guest": "La", "share": 0.3, "nitrogen": 0}, "what": "one cell of amorphous Mg₀.₇La₀.₃O₁.₁₅", "formula": "La16Mg37O61", "method": "Quenched from the melt with the learned potential PET-MAD, which also gave the vibrations, and relaxed with its cell in r²SCAN (our DFT code). The gap with vibrations is from one snapshot, so its difference from the gap at rest is noisy. A gap is at Γ. It passes over one filled level for every 20 anions, and up to as many empty ones that are spread over fewer than ten atoms. The optical permittivity is from r²SCAN in VASP.", "check_against_measurements": {"summary": "Barriers for holes were compared with 18 photoemission values from three groups, mostly of simple oxides on GaN. A change of insulator within one group's values was 0.63 eV off, against 1.03 eV for predicting no change, but among the metal oxides alone it was hardly better than predicting no change. Barriers for electrons failed the same check (1.6 eV off, no better than no change), and oxynitrides, the interface's own dipole and the other properties are unchecked.", "properties": {"barrier for holes": {"bar": "missed, with an error in a change of 0.63 eV, where 0.5 was allowed and predicting no change gives 1.03", "least_change_taken_as_resolved": "0.65 eV"}}, "failed": {"barrier for electrons": "an error in a change of 1.63 eV, against a bar of 0.50 and 1.60 for predicting no change"}}, "known_limit": "Against 12 measured cases on GaN and SiC, ten of this method's conduction edges were within about 0.8 eV, as often high as low. MgO's was about 3 eV too low, and that of an oxide of Al and Ti 1.5 eV too high. So a change in the barrier for electrons between insulators was no better than predicting none.", "caveats": ["By our own rule, a cell is partly crystallised if its cations' strongest Bragg peak is over half a perfect crystal's. Glassy ones have 0.15 to 0.4 of it, and some lie between.", "The hybrid's gaps of these glasses can miss those of real films by about 2 eV either way. Silica's is 9.9 eV against a measured 8.9 (Afanas'ev and Stesmans, 2000), and MgO's barriers on GaN are 2.3 eV for holes and 0.1 for electrons, against a measured 1.2 and 2.8 (Supardan and colleagues, 2019)."], "quench_ps": 14.1, "partly_crystallised": false, "density_g_cm3": 4.252, "optical_permittivity_zz": 3.378, "gap_ev": {"r2scan": 3.494, "hse06": 4.45, "dielectric_dependent_pbe0": 5.585, "dielectric_dependent_pbe0_with_vibrations": 5.398}, "cations": {"La": {"anions_around": 6.125, "median_bond_angstrom": 2.448}, "Mg": {"anions_around": 4.432, "median_bond_angstrom": 2.011}}, "largest_force_left_ev_angstrom": 0.033, "structure_from_learned_potential": {"lattice_angstrom": [[11.672, 0.0, 0.0], [0.0, 11.672, 0.0], [0.0, 0.0, 11.672]], "sites_fractional": [["O", 0.4177, 0.7538, 0.2325], ["La", 0.2433, 0.6599, 0.7863], ["O", 0.3609, 0.1318, 0.9501], ["O", 0.8908, 0.6184, 0.3135], ["Mg", 0.7048, 0.0994, 0.9252], ["O", 0.2996, 0.0257, 0.1896], ["Mg", 0.0902, 0.0877, 0.7109], ["Mg", 0.1107, 0.3896, 0.6407], ["Mg", 0.5903, 0.4129, 0.4876], ["Mg", 0.8514, 0.653, 0.1555], ["O", 0.1635, 0.8096, 0.9168], ["Mg", 0.6648, 0.668, 0.5524], ["O", 0.5975, 0.5261, 0.6226], ["Mg", 0.8936, 0.2657, 0.6685], ["O", 0.8549, 0.1291, 0.0273], ["Mg", 0.9992, 0.4347, 0.1136], ["La", 0.1277, 0.6726, 0.0637], ["Mg", 0.8475, 0.7472, 0.4232], ["O", 0.6358, 0.2519, 0.5237], ["Mg", 0.8559, 0.5006, 0.5471], ["O", 0.4907, 0.9668, 0.5969], ["O", 0.3505, 0.3057, 0.2559], ["Mg", 0.0641, 0.845, 0.7877], ["O", 0.5349, 0.0157, 0.2525], ["O", 0.049, 0.2489, 0.7417], ["Mg", 0.6431, 0.9307, 0.6712], ["O", 0.8682, 0.8185, 0.1564], ["O", 0.4184, 0.8806, 0.0141], ["Mg", 0.4448, 0.3902, 0.6862], ["O", 0.5761, 0.311, 0.7607], ["Mg", 0.0589, 0.1711, 0.4781], ["Mg", 0.1212, 0.8918, 0.5392], ["O", 0.0289, 0.5165, 0.5574], ["O", 0.4021, 0.3676, 0.9958], ["O", 0.4041, 0.5369, 0.7674], ["O", 0.7637, 0.7197, 0.9249], ["O", 0.2409, 0.0388, 0.6725], ["La", 0.7597, 0.3379, 0.0618], ["Mg", 0.4251, 0.9154, 0.1815], ["O", 0.8392, 0.4192, 0.6906], ["Mg", 0.3793, 0.8445, 0.5632], ["Mg", 0.8003, 0.7426, 0.7483], ["Mg", 0.5261, 0.696, 0.3502], ["O", 0.5333, 0.6457, 0.9794], ["La", 0.0726, 0.5652, 0.3632], ["La", 0.3503, 0.4849, 0.1977], ["Mg", 0.4346, 0.519, 0.9301], ["O", 0.179, 0.2815, 0.5245], ["O", 0.9078, 0.3315, 0.2081], ["Mg", 0.7138, 0.5507, 0.3139], ["O", 0.3591, 0.1409, 0.4512], ["La", 0.2199, 0.312, 0.8946], ["O", 0.6827, 0.7109, 0.3892], ["O", 0.3904, 0.7919, 0.7357], ["Mg", 0.4865, 0.2458, 0.885], ["La", 0.0232, 0.8844, 0.287], ["O", 0.7246, 0.5386, 0.1456], ["O", 0.9577, 0.5826, 0.0456], ["O", 0.751, 0.44, 0.431], ["La", 0.6005, 0.8296, 0.9039], ["La", 0.3955, 0.9942, 0.7845], ["O", 0.6047, 0.2112, 0.0123], ["La", 0.5573, 0.0902, 0.4506], ["Mg", 0.7806, 0.2776, 0.4123], ["O", 0.6971, 0.9532, 0.0204], ["O", 0.8485, 0.9138, 0.3789], ["O", 0.1484, 0.7356, 0.241], ["O", 0.5266, 0.5253, 0.3453], ["Mg", 0.4135, 0.7222, 0.0621], ["O", 0.9056, 0.2237, 0.5065], ["Mg", 0.6819, 0.4356, 0.746], ["O", 0.5852, 0.054, 0.8004], ["Mg", 0.2821, 0.7467, 0.3404], ["La", 0.2102, 0.9929, 0.0093], ["O", 0.0421, 0.9684, 0.1054], ["Mg", 0.0073, 0.6829, 0.6097], ["Mg", 0.8494, 0.0555, 0.4706], ["O", 0.9659, 0.7077, 0.7798], ["O", 0.2769, 0.5772, 0.3685], ["Mg", 0.8655, 0.0204, 0.7089], ["O", 0.2623, 0.8862, 0.4367], ["La", 0.9341, 0.5101, 0.8488], ["La", 0.7266, 0.9675, 0.2238], ["O", 0.3063, 0.6052, 0.0091], ["La", 0.4401, 0.1772, 0.131], ["O", 0.0035, 0.0228, 0.5787], ["La", 0.0055, 0.167, 0.1623], ["O", 0.8321, 0.67, 0.5826], ["O", 0.7798, 0.9056, 0.788], ["O", 0.1463, 0.4851, 0.1733], ["O", 0.1144, 0.1735, 0.9921], ["Mg", 0.2607, 0.0406, 0.355], ["O", 0.4513, 0.7009, 0.5096], ["O", 0.4144, 0.3912, 0.5216], ["Mg", 0.6861, 0.591, 0.9942], ["O", 0.0268, 0.7629, 0.4577], ["O", 0.7536, 0.1287, 0.3343], ["O", 0.0932, 0.0824, 0.3403], ["O", 0.6325, 0.7584, 0.6959], ["Mg", 0.4045, 0.5454, 0.4668], ["O", 0.7327, 0.4629, 0.9045], ["O", 0.0065, 0.9996, 0.8247], ["La", 0.8859, 0.8978, 0.9754], ["O", 0.1474, 0.7795, 0.6587], ["O", 0.9563, 0.3502, 0.9721], ["Mg", 0.4941, 0.6586, 0.6862], ["O", 0.3446, 0.2624, 0.7469], ["Mg", 0.2955, 0.1834, 0.606], ["O", 0.8137, 0.1694, 0.7834], ["Mg", 0.9576, 0.1903, 0.8956], ["O", 0.1403, 0.476, 0.7908], ["Mg", 0.3173, 0.3001, 0.4194], ["Mg", 0.6605, 0.1795, 0.689], ["O", 0.7332, 0.0419, 0.5898]]}, "structure_after_r2scan": {"lattice_angstrom": [[11.962, 0.108, -0.16], [0.108, 11.55, -0.227], [-0.16, -0.227, 11.589]], "sites_fractional": [["O", 0.412, 0.7482, 0.2326], ["La", 0.2513, 0.6614, 0.7849], ["O", 0.3612, 0.1305, 0.9514], ["O", 0.8892, 0.6129, 0.3171], ["Mg", 0.7053, 0.0945, 0.9336], ["O", 0.2975, 0.0226, 0.1935], ["Mg", 0.0868, 0.084, 0.7101], ["Mg", 0.1086, 0.3915, 0.6407], ["Mg", 0.5886, 0.4185, 0.4827], ["Mg", 0.8568, 0.6492, 0.1566], ["O", 0.168, 0.8085, 0.919], ["Mg", 0.6652, 0.6746, 0.5504], ["O", 0.603, 0.5341, 0.6179], ["Mg", 0.8956, 0.2686, 0.6695], ["O", 0.8593, 0.1268, 0.0218], ["Mg", 0.0087, 0.4306, 0.1024], ["La", 0.1329, 0.6687, 0.0606], ["Mg", 0.848, 0.7464, 0.4251], ["O", 0.6358, 0.2581, 0.5297], ["Mg", 0.8553, 0.5012, 0.5405], ["O", 0.4903, 0.9719, 0.5972], ["O", 0.3584, 0.3, 0.2549], ["Mg", 0.0632, 0.8446, 0.794], ["O", 0.5304, 0.0119, 0.2607], ["O", 0.0523, 0.2495, 0.7352], ["Mg", 0.6402, 0.9395, 0.6774], ["O", 0.8693, 0.8168, 0.16], ["O", 0.4233, 0.8812, 0.0199], ["Mg", 0.4432, 0.3827, 0.6836], ["O", 0.5763, 0.3188, 0.7651], ["Mg", 0.0533, 0.1713, 0.4802], ["Mg", 0.1242, 0.8879, 0.545], ["O", 0.0247, 0.5163, 0.5558], ["O", 0.4047, 0.3691, 0.9929], ["O", 0.409, 0.5381, 0.7595], ["O", 0.7602, 0.7201, 0.9227], ["O", 0.2342, 0.0342, 0.6688], ["La", 0.7689, 0.3397, 0.0539], ["Mg", 0.4204, 0.912, 0.1899], ["O", 0.8371, 0.4242, 0.6841], ["Mg", 0.382, 0.8488, 0.5615], ["Mg", 0.7953, 0.749, 0.7504], ["Mg", 0.524, 0.6911, 0.3481], ["O", 0.5353, 0.6454, 0.9762], ["La", 0.0735, 0.5646, 0.3632], ["La", 0.3507, 0.4792, 0.192], ["Mg", 0.4386, 0.5165, 0.9239], ["O", 0.1763, 0.283, 0.5208], ["O", 0.9208, 0.3358, 0.1989], ["Mg", 0.7208, 0.551, 0.3097], ["O", 0.3553, 0.1388, 0.453], ["La", 0.2244, 0.31, 0.8946], ["O", 0.6799, 0.7143, 0.3842], ["O", 0.3918, 0.7967, 0.7336], ["Mg", 0.4954, 0.2466, 0.8873], ["La", 0.0204, 0.8839, 0.2917], ["O", 0.7293, 0.5404, 0.1413], ["O", 0.963, 0.5838, 0.0468], ["O", 0.7458, 0.4383, 0.4254], ["La", 0.5973, 0.8314, 0.9075], ["La", 0.3951, 0.0041, 0.7825], ["O", 0.6093, 0.2149, 0.0193], ["La", 0.5511, 0.0946, 0.4558], ["Mg", 0.7694, 0.2722, 0.422], ["O", 0.6965, 0.9531, 0.0307], ["O", 0.8496, 0.9103, 0.3835], ["O", 0.1448, 0.732, 0.2434], ["O", 0.5205, 0.5207, 0.341], ["Mg", 0.4157, 0.7207, 0.0595], ["O", 0.9022, 0.2236, 0.5057], ["Mg", 0.682, 0.4398, 0.7393], ["O", 0.5828, 0.0652, 0.8062], ["Mg", 0.281, 0.742, 0.3403], ["La", 0.2118, 0.9922, 0.0134], ["O", 0.0452, 0.9614, 0.1051], ["Mg", 0.0023, 0.6848, 0.6127], ["Mg", 0.8451, 0.0547, 0.4757], ["O", 0.9576, 0.718, 0.7849], ["O", 0.2723, 0.5731, 0.3704], ["Mg", 0.8627, 0.021, 0.7133], ["O", 0.2583, 0.8836, 0.4393], ["La", 0.9309, 0.514, 0.8463], ["La", 0.7187, 0.9504, 0.2358], ["O", 0.311, 0.6042, 0.0036], ["La", 0.4487, 0.1698, 0.1316], ["O", 0.0007, 0.0203, 0.5759], ["La", 0.0093, 0.1644, 0.1623], ["O", 0.8295, 0.6747, 0.5816], ["O", 0.7748, 0.9167, 0.7974], ["O", 0.1545, 0.4779, 0.1602], ["O", 0.1181, 0.1759, 0.9934], ["Mg", 0.2562, 0.0379, 0.3574], ["O", 0.4517, 0.7031, 0.5052], ["O", 0.4167, 0.3918, 0.5184], ["Mg", 0.6868, 0.5926, 0.9906], ["O", 0.0262, 0.7588, 0.4595], ["O", 0.7433, 0.1219, 0.3399], ["O", 0.0921, 0.0817, 0.3408], ["O", 0.6304, 0.767, 0.6963], ["Mg", 0.403, 0.5452, 0.464], ["O", 0.74, 0.4641, 0.8993], ["O", 0.005, 0.003, 0.8246], ["La", 0.8842, 0.8963, 0.9797], ["O", 0.1414, 0.7755, 0.6642], ["O", 0.9552, 0.3517, 0.9598], ["Mg", 0.4967, 0.6613, 0.682], ["O", 0.3483, 0.2551, 0.7444], ["Mg", 0.286, 0.1787, 0.6029], ["O", 0.8177, 0.1773, 0.7812], ["Mg", 0.9605, 0.1866, 0.8947], ["O", 0.1432, 0.4795, 0.7941], ["Mg", 0.316, 0.2992, 0.4182], ["Mg", 0.6653, 0.1862, 0.6947], ["O", 0.7307, 0.0417, 0.5932]]}, "run_times": ["r²SCAN and HSE06 on the channel's crystal in our DFT code (8 atoms): 8 s on 16 vCPUs (Intel Xeon).", "melt, quench and vibrations of the glass with PET-MAD, 6 runs (114 atoms): 1,351 to 1,488 s each on 4 vCPUs (Intel Xeon).", "r²SCAN relaxation of the glass in our DFT code, 6 runs (114 atoms): 117 to 315 s each on 16 vCPUs (AMD EPYC, Intel Xeon).", "levels of the glass in our DFT code, once with HSE06 and twice with dielectric-dependent PBE0, 6 runs (114 atoms): 293 to 577 s each on 16 vCPUs (AMD EPYC, Intel Xeon).", "melt and quench of the insulator on the channel with PET-MAD, 10 runs (281 atoms): 624 to 1,552 s each on 16 vCPUs (AMD EPYC, Intel Xeon).", "r²SCAN relaxation of the stack in our DFT code, 10 runs (377 atoms): 259 to 656 s each on 16 vCPUs (Intel Xeon)."]}